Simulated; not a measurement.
{"formula": "NaBC4O8", "space_group": "Cmcm", "property": "surface energy and band edges", "of": {"face": "(1 0 0)", "termination": "O, with O at 0.27 Å and C at 0.68 Å beneath it as cut"}, "method": {"name": "r²SCAN on a slab, with HSE06 for the band edges that are marked so", "program": "dft", "known_error": "In our tests on ten faces, ionisation energies were on average 0.4 eV off in HSE06 and 0.8 in r²SCAN, and up to 1.1 and 1.7 too low (MgO), and seven faces' affinities 0.3 and 0.4 eV off on average, and up to 0.9 and 1.2; the surface energy is untested."}, "notes": ["The band edges are the crystal's own, and leave out the face's states in the gap.", "The cut breaks 5.0 Na–O (3.00 Å) bonds per nm², for the two new faces together.", "The slab is bare and stoichiometric. A learned potential (PET-OMat) chose its cut and starting positions, from which r²SCAN relaxed it, with its middle held. A reconstruction may have been missed.", "The remaining notes are on the crystal's structure and ground state.", "The gap in r²SCAN is typically 20 to 30% too narrow, by our tests."], "caution": "Some of these results are doubtful; see the notes after them.", "structure": {"cell": {"a": 8.075, "b": 10.301, "c": 7.795}, "sites": [["Na", "4c", 0, 0.068, 0.25], ["B", "4c", 0, 0.5671, 0.25], ["C", "8f", 0, 0.2247, 0.652], ["C", "8g", 0.0948, 0.3587, 0.25], ["O", "8f", 0, 0.1288, 0.5632], ["O", "8f", 0, 0.3465, 0.5997], ["O", "8g", 0.1458, 0.48, 0.25], ["O", "8g", 0.1793, 0.2621, 0.25]], "relaxed_in": "r²SCAN", "starting_structure": "a measured one from the Crystallography Open Database", "slab": {"atoms": 140, "thickness_A": 20.2, "surface_cell": {"a": 7.79, "b": 10.3, "gamma": 90.0}}}, "values": {"surface_energy_J_per_m2": 0.11, "ionisation_energy_eV": 8.01, "electron_affinity_eV": 3.97, "ionisation_energy_hse06_eV": 8.9, "electron_affinity_hse06_eV": 3.48, "gap_at_face_eV": 3.88, "filled_surface_states_above_valence_top_eV": 0.16, "tensile_surface_stress_averaged_over_directions_N_per_m": 0.0, "outer_atoms_move_out_from_slab_middle_A": {"O": -0.04}}, "ground_state": {"method": "r²SCAN", "program": "dft", "energy_above_hull_meV_per_atom": 82, "magnetic_order": "none"}, "notes_on_the_results": {"notes": ["The face is weakly bound and r²SCAN lacks long-range dispersion forces, so its surface energy may be too low."]}, "run_times": {"this_property": ["The learned potential PET-OMat, first guess at the structure, which DFT may not use (28 atoms): 11 s on 4 vCPUs (AMD EPYC).", "The learned potential PET-OMat, screening and relaxations of candidate slabs, 4 runs: from 1.9 min (at most 128 atoms, 1 face) to 9.8 min (at most 128 atoms, 13 faces) on 16 vCPUs (AMD EPYC), summing to 20 min.", "r²SCAN relaxation in a fixed cell, 8 runs (cell with vacuum): from 25 s (56 atoms, 9 k-points, 5 steps) to 3.5 min (112 atoms, 4 k-points, 14 steps) on 16 vCPUs (Intel Xeon), summing to 11 min.", "r²SCAN single point, 11 runs (cell with vacuum): from 17 s (84 atoms, 6 k-points) to 98 s (168 atoms, 4 k-points) on 16 vCPUs, summing to 8.0 min.", "r²SCAN single point, 4 runs: from 21 s (28 atoms, 36 k-points) to 32 s (28 atoms, 4×4×4 k-mesh) on 4 vCPUs (Intel Xeon), summing to 1.9 min.", "r²SCAN single point with band energies, 4 runs (cell with vacuum): from 54 s (140 atoms, 6 k-points, bands at 14 k-points) to 3.0 min (168 atoms, 4 k-points, bands at 14 k-points) on 16 vCPUs (Intel Xeon), summing to 7.0 min.", "r²SCAN single point with band energies, 2 runs (28 atoms, bands at 1 k-point): 15 s (3×3×3 k-mesh) and 19 s (36 k-points) on 4 vCPUs (Intel Xeon).", "HSE06 single point with band energies (28 atoms, 3×3×3 k-mesh, bands at 6 k-points): 18 s on 16 vCPUs (Intel Xeon).", "HSE06 single point, 4 runs (4 k-points, cell with vacuum): from 24 s (56 atoms) to 5.3 min (112 atoms) on 16 vCPUs (Intel Xeon), summing to 12 min.", "Together these used 16 vCPU-hours.", "These runs were for 4 cuts of its faces together."]}}